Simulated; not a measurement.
{"formula": "Ca2As", "space_group": "I4/mmm", "property": "shifts of the vibrations at Γ with pressure", "method": {"name": "harmonic modes at Γ, from force constants by displacements in r²SCAN+rVV10, in cells with 2% less and more volume, with the shape and atoms relaxed", "program": "The DFT code, with our own scripts for the modes and their slopes", "known_error": "In our only test on a metal, Sb, the slope was nearly twice the measured one, while in 14 insulators without moments, half of 62 measured slopes, all under 10 cm⁻¹ per GPa, were met within 0.4."}, "notes": ["A Grüneisen parameter is −d ln ν/d ln V, and a slope is that times the frequency over the bulk modulus, both at zero pressure and 0 K.", "In our tests, two codes' Grüneisen parameters differed by up to 0.15 for lines above 170 cm⁻¹, and mostly by up to 0.4 for those from 90 to 150, and none under 90 was compared. For a line near 90 cm⁻¹ that pressure softens fast, they were −5.9 and −4.4.", "In our tests on 20 non-magnetic metals in r²SCAN, 1.5 times the k-points along each axis changed the highest line's Grüneisen parameter by 3% or less in 18, and by 10 and 14% in the other two.", "The k-points can move a metal's low modes far: in our tests a denser mesh raised one by half in one metal, and made a large imaginary one real in another."], "caution": "Some of these results are doubtful; see the notes after them.", "values": {"highest_mode_slope_cm-1_per_GPa": 3.3, "highest_mode_gruneisen_parameter": 0.55, "least_gruneisen_parameter_of_modes_from_50_cm-1": 0.55, "modes": [{"frequency_cm-1": 96, "symmetry": "Eg", "allowed_in": "Raman", "gruneisen_parameter": 1.2, "slope_cm-1_per_GPa": 2.9, "kinetic_energy_and_motion": "As 97%"}, {"frequency_cm-1": 99, "symmetry": "Eu", "allowed_in": "infrared", "gruneisen_parameter": 3.5, "slope_cm-1_per_GPa": 8.4, "kinetic_energy_and_motion": "Ca 77%, As 23%; stretches Ca–As"}, {"frequency_cm-1": 115, "symmetry": "B2u", "allowed_in": "neither Raman nor infrared", "gruneisen_parameter": 1.4, "slope_cm-1_per_GPa": 3.9, "kinetic_energy_and_motion": "Ca 100%"}, {"frequency_cm-1": 133, "symmetry": "Eg", "allowed_in": "Raman", "gruneisen_parameter": 2.3, "slope_cm-1_per_GPa": 7.3, "kinetic_energy_and_motion": "Ca 97%; stretches Ca–As"}, {"frequency_cm-1": 144, "symmetry": "Eu", "allowed_in": "infrared", "gruneisen_parameter": 1.6, "slope_cm-1_per_GPa": 5.5, "kinetic_energy_and_motion": "Ca 71%, As 29%"}, {"frequency_cm-1": 165, "symmetry": "A1g", "allowed_in": "Raman", "gruneisen_parameter": 0.8, "slope_cm-1_per_GPa": 3.2, "kinetic_energy_and_motion": "As 89%"}, {"frequency_cm-1": 181, "symmetry": "A2u", "allowed_in": "infrared", "gruneisen_parameter": 1.54, "slope_cm-1_per_GPa": 6.7, "kinetic_energy_and_motion": "As 50%, Ca 50%; stretches Ca–As"}, {"frequency_cm-1": 204, "symmetry": "A1g", "allowed_in": "Raman", "gruneisen_parameter": 1.17, "slope_cm-1_per_GPa": 5.8, "kinetic_energy_and_motion": "Ca 89%"}, {"frequency_cm-1": 227, "symmetry": "A2u", "allowed_in": "infrared", "gruneisen_parameter": 1.12, "slope_cm-1_per_GPa": 6.1, "kinetic_energy_and_motion": "Ca 99%"}, {"frequency_cm-1": 248, "symmetry": "Eu", "allowed_in": "infrared", "gruneisen_parameter": 0.55, "slope_cm-1_per_GPa": 3.3, "kinetic_energy_and_motion": "Ca 100%"}], "bulk_modulus_GPa": 41, "percent_change_of_axes_for_1_percent_of_volume": {"a": 0.4, "c": 0.2}}, "structure": {"cell": {"a": 4.529, "c": 15.754}, "sites": [["Ca", "4c", 0, 0.5, 0], ["Ca", "4e", 0, 0, 0.179], ["As", "4e", 0, 0, 0.3656]], "relaxed_in": "r²SCAN+rVV10", "starting_structure": "a calculated one from the Materials Project"}, "ground_state": {"method": "r²SCAN+rVV10", "program": "dft", "energy_above_hull_meV_per_atom": 47, "magnetic_order": "none"}, "notes_on_the_results": {"notes": ["If it's really a metal, free electrons largely hide the infrared lines.", "A separate calculation of its harmonic spectrum, by frozen waves, found no imaginary mode at its own wavevectors."]}, "run_times": {"this_property": ["r²SCAN+rVV10 relaxation in a fixed cell, 5 runs (6 atoms, 512 k-points): from 7 s to 9 s (both of those: 2 steps) on 16 vCPUs (AMD EPYC), summing to 38 s.", "r²SCAN+rVV10 finite-difference Γ-point phonons with their ground state, 3 runs (6 atoms, 512 k-points): 2.5 to 3.4 min each on 16 vCPUs (AMD EPYC), summing to 8.6 min.", "Together these used 2.4 vCPU-hours."]}}